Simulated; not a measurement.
{"formula": "TlAuSe", "space_group": "Pmma", "property": "effective masses", "method": {"name": "r²SCAN+rVV10 without spin–orbit coupling or phonons, as the bare bands' conductivity masses, averaged over each edge's carriers at 300 K", "program": "The DFT code and BoltzTraP2 26.3.1", "known_error": "In our tests against HSE06 with spin–orbit coupling, r²SCAN's mean masses were 8% off for the electrons of 12 semiconductors and 13% off for the holes of nine, which were mostly too light."}, "notes": ["A carrier's mass is the harmonic mean over directions.", "The distance to the next band is the least at one k-point, among the states within 0.1 eV of the edge.", "Spin–orbit coupling on its heavy atoms can change the masses markedly.", "Coordinates of k are in the reciprocal axes of the conventional cell.", "The remaining notes are on the crystal's structure and ground state.", "The ground state's two gaps alone don't show whether spin–orbit coupling has inverted the bands.", "Without spin–orbit coupling, a narrow gap in r²SCAN+rVV10 of a compound of Sb, Te, Hg or Tl can be too wide as well as too narrow.", "With spin–orbit coupling a gap in r²SCAN+rVV10 is usually too narrow, unless the bands are inverted, so it needn't be nearer the real one than the gap without."], "caution": "Some of these results are doubtful; see the notes after them.", "structure": {"cell": {"a": 6.307, "b": 4.497, "c": 5.757}, "sites": [["Tl", "2e", 0.25, 0, 0.2819], ["Au", "2b", 0, 0.5, 0], ["Se", "2f", 0.25, 0.5, 0.6755]], "relaxed_in": "r²SCAN+rVV10", "starting_structure": "a calculated one from the Open Quantum Materials Database"}, "values": {"electron_mass_mₑ": 0.15, "electron_masses_by_direction_mₑ": {"along a": 0.1, "along b": 0.15, "along c": 0.28}, "electron_density_of_states_mass_mₑ": 0.24, "effective_density_of_conduction_states_at_300_K_per_cm3": 3e+18, "conduction_bottom_at": "near k = (0, 0.5, 0.12)", "distance_to_the_next_conduction_band_eV": 0.14, "hole_mass_mₑ": 0.49, "hole_masses_by_direction_mₑ": {"along b": 0.33, "along c": 0.43, "along a": 1.3}, "hole_density_of_states_mass_mₑ": 2.0, "effective_density_of_valence_states_at_300_K_per_cm3": 7.3e+19, "valence_top_at": "near k = (0, 0.12, 0.29)", "distance_to_the_next_valence_band_eV": 0.33}, "ground_state": {"method": "r²SCAN+rVV10", "program": "dft", "energy_above_hull_meV_per_atom": 14, "magnetic_order": "none"}, "notes_on_the_results": {"notes": ["HSE06 puts the valence top at zone-boundary point k = (0, 0, 0.5), so the holes' masses may differ from these.", "The remaining notes are on the crystal's structure and ground state.", "Learned potentials relaxed some other structures of this formula and put them higher, and DFT didn't calculate them, so one may still be lower."]}, "run_times": {"this_property": ["r²SCAN+rVV10 single point with band energies, 2 runs (6 atoms, 144 k-points): 14 s (bands at 1 k-point) and 26 s (bands at 72 k-points) on 4 vCPUs (Intel Xeon).", "r²SCAN+rVV10 single point with band energies, 5 runs (6 atoms, 144 k-points): from 6 s (bands at 320 k-points) to 14 s (bands at 257 k-points) on 16 vCPUs, summing to 45 s.", "BoltzTraP2, band interpolation and Boltzmann transport (6 atoms, 4 bands, 818 irreducible k-points): 37 s on 4 vCPUs (AMD EPYC).", "Together these used 17 vCPU-minutes."]}}